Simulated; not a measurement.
{"formula": "Ca2TaWO6", "space_group": "P2_1/m", "property": "magnetic ordering temperature, exchange couplings and magnons", "method": {"name": "r²SCAN linear response, with a classical Monte Carlo", "program": "The DFT code and UppASD 6.0.2", "known_error": "On insulators it came within a fifth of the measured ordering temperature for 10 of 16 in our first test, but within a quarter for only 3 of 11 in a second, where it gave 0.5 to 5 times the measured one."}, "notes": ["The spins are turned slightly, with all the electrons free to relax, and the energy is mapped on E = −Σ J e·e over pairs of unit vectors, so a positive J favours parallel spins.", "The magnons are from linear spin-wave theory without anisotropy.", "The response is on a k-mesh of 72 points, with 412 empty bands and a smearing of 0.05 eV.", "Moments on 4d and 5d elements, here W, often shrink when they're turned far, which this model leaves out. Of the insulators on which we first tested this response against measurement, only one had such spins.", "The response leaves out the U with which the crystal was relaxed.", "The Curie–Weiss temperature is much rougher than an ordering temperature, and can have the wrong sign where couplings compete.", "A coupling's neighbours are the number of such pairs that an atom of its first site has, on average.", "With the same couplings, quantum spins S would have mean-field and Curie–Weiss temperatures (S + 1)/S times as large as these classical ones.", "The values leave out spin–orbit coupling.", "The remaining notes are on the crystal's structure and ground state.", "The gap in r²SCAN+U may be too narrow, but a U on Mo or W can also open a gap in a crystal that is really a metal.", "The magnetic orders were compared without spin–orbit coupling, which is strong on W, and can change which is lowest.", "r²SCAN+U can choose the wrong magnetic order, or give one to a crystal that really has none."], "caution": "The crystal's structure or ground state is in some doubt; see the notes after the results.", "structure": {"cell": {"a": 5.49, "b": 7.862, "c": 5.686, "beta": 90.19}, "sites": [["Ca", "2e", 0.0101, 0.25, 0.5449], ["Ca", "2e", 0.4902, 0.25, 0.0602], ["Ta", "2a", 0, 0, 0], ["W", "2d", 0.5, 0, 0.5], ["O", "2e", 0.6103, 0.25, 0.4521], ["O", "2e", 0.9079, 0.25, 0.9661], ["O", "4f", 0.1888, 0.0502, 0.2867], ["O", "4f", 0.2916, 0.0475, 0.8093]], "relaxed_in": "r²SCAN+U (U = 3 eV on W)", "starting_structure": "a calculated one from the Materials Project"}, "values": {"neel_temperature_K": 222, "mean_field_temperature_K": 425, "curie_weiss_temperature_K": -404, "model_keeps_the_order": true, "magnon_bandwidth_meV": 95, "fastest_magnon_speed_km_per_s": 51, "slowest_magnon_speed_km_per_s": 15, "mean_spins_with_what_they_induce_μB": {"W": 2.62}, "chief_couplings": [{"pair": "W–W", "distance_Å": 3.93, "neighbours": 2, "spins": "opposed", "J_meV": -41.5}, {"pair": "W–W", "distance_Å": 5.49, "neighbours": 2, "spins": "parallel", "J_meV": -3.2}, {"pair": "W–W", "distance_Å": 5.69, "neighbours": 2, "spins": "opposed", "J_meV": -7.4}, {"pair": "W–W", "distance_Å": 7.86, "neighbours": 2, "spins": "parallel", "J_meV": 4.0}, {"pair": "W–W", "distance_Å": 7.89, "neighbours": 2, "spins": "opposed", "J_meV": -1.8}, {"pair": "W–W", "distance_Å": 7.92, "neighbours": 2, "spins": "opposed", "J_meV": -2.3}]}, "ground_state": {"method": "r²SCAN+U", "program": "dft", "energy_above_hull_meV_per_atom": 86, "magnetic_order": "antiferromagnetic"}, "notes_on_the_results": {"notes": ["In this calculation it is an insulator.", "All of one atom's couplings add up to: W +110 meV. In such a sum each counts as positive where it favours this order. The model fades them out between 7 and 14 Å, and each sum is of the faded ones, though the chief couplings are given whole. In the model, parallel spins lie 107 meV per spin above this order, with the structure held.", "In the model this order is stable against every small turn, so no spiral, canting or other order lies lower.", "The remaining notes are on the crystal's structure and ground state.", "Another structure of this formula, one from the Materials Project in space group P2_1/c, lies 21 meV per atom below the crystal.", "The lowest calculated mixture of competing phases rests on the fitted energy of W, with which that metal's compounds are usually off by 0.1 eV for each of its atoms, and seldom by over 0.3. Alloys and other metal-rich compounds of W are left out in r²SCAN+U, and one of them might lower the mixture."]}, "run_times": {"this_property": ["r²SCAN single point (40 atoms, 36 k-points, spin-polarised, light settings): 24 s on 16 vCPUs (Intel Xeon).", "r²SCAN single point with exchange couplings (40 atoms, 72 k-points, spin-polarised): 30 min on 16 vCPUs (Intel Xeon).", "UppASD, classical Heisenberg Monte Carlo temperature scan with the model's ground state and spin waves (4 spins and 196 couplings per cell, supercells of some thousands of spins): 20 s on 16 vCPUs (AMD EPYC).", "Together these used 8.3 vCPU-hours."]}}